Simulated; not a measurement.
{"formula": "C13H11BrF3NO4", "space_group": "P-1", "property": "refractive index and optical absorption", "method": {"name": "r²SCAN+rVV10 by independent particles, moved to HSE06's gap, without excitons, local fields, phonons or spin–orbit coupling", "program": "dft", "known_error": "In our tests on three crystals of molecules or rare-gas atoms the refractive index was 6 to 9% too high, partly because their relaxed cells are denser than the measured ones."}, "notes": ["Local fields, which are strong in a molecule or a molecular ion, would lower the index most along its bonds, and can halve the birefringence, though they hardly changed a carbonate's.", "The onsets rest on HSE06's gap, which is too narrow in such crystals, and leave out excitons, which lower a real edge and so take back much of that error, or reverse it. In our two tests, that gap lay 0.3 and 0.4 eV above the measured edge of absorption.", "Coordinates of k are in the reciprocal axes of the conventional cell.", "The remaining notes are on the crystal's structure and ground state.", "In a crystal of molecules, the gap in r²SCAN+rVV10 was typically 35 to 45% narrower than by G₀W₀ in our tests."], "caution": "The crystal's structure or ground state is in some doubt; see the notes after the results.", "values": {"refractive_index_at_long_wavelengths": 1.68, "electronic_permittivity": 2.81, "refractive_index_at_589_nm": 1.71, "refractive_index_at_589_nm_by_polarisation": {"at 40° from b": 1.53, "at 51° from b": 1.79, "at 30° from a": 1.8}, "birefringence_at_long_wavelengths": 0.243, "birefringence_at_589_nm": 0.274, "abbe_number": 26, "onset_of_direct_absorption_at_1_per_μm_eV": 4.31, "onset_above_band_gap_eV": 0.0, "onset_of_direct_absorption_at_10_per_μm_eV": 4.35, "direct_absorption_at_589_nm_per_μm": 0, "efficiency_of_an_ideal_solar_cell_0.5_μm_thick_by_direct_absorption_percent": 0.0}, "structure": {"cell": {"a": 9.995, "b": 8.441, "c": 9.864, "alpha": 73.96, "beta": 59.68, "gamma": 85.11}, "sites": [["C", "2i", -0.0065, 0.4795, 0.2319], ["C", "2i", 0.1115, 0.2289, 0.5089], ["C", "2i", 0.1368, 0.565, 0.79], ["C", "2i", 0.137, 0.3695, 0.3643], ["C", "2i", 0.2734, 0.1487, 0.0621], ["C", "2i", 0.3009, 0.5966, 0.6359], ["C", "2i", 0.3068, 0.4087, 0.84], ["C", "2i", 0.3249, 0.0553, 0.1647], ["C", "2i", 0.3578, 0.2936, 0.9436], ["C", "2i", 0.3586, 0.7794, 0.5761], ["C", "2i", 0.4483, 0.7566, 0.9726], ["C", "2i", 0.501, 0.6632, 0.0736], ["C", "2i", 0.4627, 0.1038, 0.1485], ["H", "2i", -0.0041, 0.7608, 0.382], ["H", "2i", 0.1063, 0.1106, 0.4867], ["H", "2i", 0.1042, 0.6698, 0.8429], ["H", "2i", 0.1332, 0.4901, 0.3861], ["H", "2i", 0.2069, 0.2314, 0.5323], ["H", "2i", 0.2468, 0.3655, 0.2542], ["H", "2i", 0.2587, 0.9432, 0.2548], ["H", "2i", 0.338, 0.7209, 0.9897], ["H", "2i", 0.4138, 0.5306, 0.4334], ["H", "2i", 0.4356, 0.5518, 0.166], ["H", "2i", 0.4983, 0.9702, 0.771], ["O", "2i", 0.013, 0.351, 0.3321], ["O", "2i", 0.0696, 0.6096, 0.1636], ["O", "2i", 0.1543, 0.429, 0.904], ["O", "2i", 0.3039, 0.548, 0.5116], ["N", "2i", 0.3979, 0.4992, 0.6955], ["Br", "2i", 0.0954, 0.0613, 0.0794], ["F", "2i", 0.2727, 0.8764, 0.5222], ["F", "2i", 0.3522, 0.8322, 0.6959], ["F", "2i", 0.4933, 0.1968, 0.547]], "relaxed_in": "r²SCAN+rVV10", "starting_structure": "a measured one from the Crystallography Open Database"}, "ground_state": {"method": "r²SCAN+rVV10", "program": "dft", "energy_above_hull_meV_per_atom": 291, "magnetic_order": "none"}, "notes_on_the_results": {"notes": ["Every transition is moved up by 0.76 eV, which makes the least direct gap 4.31 eV, as in HSE06. That is also its band gap.", "The transition across r²SCAN+rVV10's least direct gap, at the zone-boundary point k = (0, 0.5, 0), is weak: its Kane energy 2|p|²/m is 0.79 eV, as a mean over polarisations. The first transition at that point whose mean Kane energy is 1 eV or more lies 0.67 eV higher. But absorption is strong just above that gap, so the transition across the least direct gap doesn't describe the edge.", "Some polarisation reaches 1 per μm at 4.31 eV, and at 5.35 eV all of them do, a spread of 1.04 eV. The first polarisation lies at 41° from b and the last at 40° from c, 88° apart.", "Up to 11 eV, the mean ε₂, smoothed by 0.1 eV, has 6 peaks, of which the lowest in energy and the most prominent are 1.0 at 4.5 eV, 2.5 at 5.1 eV, 1.2 at 6.8 eV and 1.3 at 7.4 eV.", "The remaining notes are on the crystal's structure and ground state.", "The crystal's relaxation moved far from the starting structure.", "Its volume ends 5% smaller and its cell's b ends 11% shorter than in the measured structure from which it began. The calculation leaves out thermal and zero-point expansion."]}, "run_times": {"this_property": ["HSE06 single point with band energies (66 atoms, 8 k-points, bands at 4 k-points): 47 s on 32 vCPUs (Intel Xeon).", "r²SCAN+rVV10 single point with independent-particle optics (66 atoms, 36 k-points, 284 bands, k·p interpolation between the k-points): 1.8 min on 16 vCPUs (Intel Xeon).", "r²SCAN+rVV10 single point with independent-particle optics (66 atoms, 36 k-points, 1 k-point for the optics, 101 empty bands): 74 s on 16 vCPUs (Intel Xeon).", "Together these used 74 vCPU-minutes."]}}